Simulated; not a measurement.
{"material": "amorphous Ta₆₇La₃₃ oxide", "family": "optical oxide films and glasses", "design": {"base": "Ta", "second": "La", "second_percent": 33, "third": null, "third_percent": 0, "fourth": null, "fourth_percent": 0}, "nominal_atomic_percent": {"La": 10.41, "O": 68.45, "Ta": 21.14}, "method": "One cell of this glass, which learned potentials quenched from the melt and DFT then relaxed. One cell's values scatter about the glass's. Springs kept the hot anions from pairing. So fast a quench leaves more disorder than a real glass has, and the composition may really crystallise or unmix. VASP then calculated the cells in r²SCAN+rVV10 at one k-point, without spin. A cell counts as relaxed if no force is over 0.15 eV/Å. A learned potential proposes how the ions follow a strain or a field, and directions in which it slides are pinned. That can leave one cell's modulus a fifth too high. The moduli are Voigt's averages, an upper bound. Neighbours are counted within 1.32 times the cation's usual distance to its three nearest anions, and their means are over the cations. The mean bond length averages each kind of bond's median. The formation energy is from the elements' crystals and molecules, whose runs had their own cutoff and k-meshes, with no correction. The electrons' responses are plain r²SCAN's. The spectrum is of independent electrons on a finer mesh, with the empty bands raised by HSE06's shift. Tauc's line is fitted where α is 30,000 to 200,000 per cm, and no gap is given where it ends well below the cells' lowest transitions. The index is at 633 nm, from ε∞ in a finite field, with that spectrum's dispersion.", "check_against_measurements": {"summary": "Against measurements on dense films and bulk glasses of oxides and oxynitrides, this method's mean error, and its root-mean-square error in a change, were: density 1% low and 5% (45 cases); Young's modulus 18% low and 21% (29 cases); index 1% high and 3% (34 cases); dielectric constant κ 3% low and 37% (76 cases); Tauc gap 13% low and 23% (31 cases, and 1 with no value). Over amorphous materials of all sorts, they were 1% high and 2% for 50 bond lengths, and 1% high and 13% for 53 coordination numbers. No formation energy or thermal conductivity was compared.", "properties": {"density": {"bar": "met", "least_change_taken_as_resolved": "12%"}, "Young's modulus": {"bar": "missed, with an error in a change of 21% (23% among films), against a bar of 11% and 64% for predicting no change", "least_change_taken_as_resolved": "26%"}, "refractive index": {"bar": "missed, with an error in a change of 4.1% among films, against a bar of 3.5% and 19% for predicting no change", "least_change_taken_as_resolved": "7%"}, "dielectric constant κ": {"bar": "missed, with an error in a change of 37% (45% among films), against a bar of 15% and 90% for predicting no change", "least_change_taken_as_resolved": "57%"}, "Tauc gap": {"bar": "missed, with an error in a change of 23%, against a bar of 9% and 39% for predicting no change", "least_change_taken_as_resolved": "26%"}, "mean bond length": {"bar": "missed, with an error in a change of 2.7% among films, against a bar of 2% and 22% for predicting no change", "least_change_taken_as_resolved": "4%"}, "mean coordination number": {"bar": "missed, with an error in a change of 13% (15% among films), against a bar of 10% and 69% for predicting no change", "least_change_taken_as_resolved": "17%"}}}, "known_limit": "In the comparison with measurements, five of nine films with much La or Zr had a calculated κ of 1.6 to 1.8 times the measured one, though two of LaLuO₃ had a third too little. So a rise in κ that comes from adding either may not be real.", "atoms_in_the_cell": {"La": 11, "O": 69, "Ta": 21}, "density_g_per_cm3": 7.213, "youngs_modulus_gpa": 83.455, "mean_coordination": 6.219, "mean_bond_length_angstrom": 2.195, "formation_energy_ev_per_atom": -3.318, "static_dielectric_constant": 17.07, "refractive_index": 2.044, "tauc_gap_ev": 4.937, "bulk_modulus_gpa": 85.038, "shear_modulus_gpa": 31.223, "electronic_dielectric_constant": 4.035, "hse06_gap_between_levels_at_gamma_ev": 4.705, "failures": [], "structure_from_the_learned_potential": {"cubic_cell_side_angstrom": 11.426, "positions_angstrom": {"La": [[10.386, 2.382, 4.702], [4.057, 6.064, 5.765], [2.162, 8.656, 3.454], [6.065, 4.632, 11.114], [2.54, 1.107, 5.285], [7.989, 0.996, 1.564], [8.256, 10.93, 5.227], [0.906, 3.77, 8.051], [9.815, 8.259, 7.957], [0.65, 0.628, 11.156], [7.856, 2.305, 7.701]], "O": [[4.4, 6.673, 11.075], [11.059, 0.019, 9.015], [9.587, 1.073, 6.612], [7.965, 3.575, 10.074], [10.6, 5.67, 7.773], [4.142, 10.214, 7.594], [0.792, 8.172, 11.347], [4.992, 0.857, 4.88], [8.923, 3.84, 6.17], [11.274, 4.697, 5.165], [2.64, 8.003, 6.1], [1.439, 3.021, 4.075], [7.843, 9.165, 6.909], [7.59, 10.634, 0.184], [4.011, 3.951, 0.56], [8.317, 8.572, 4.275], [9.563, 8.548, 10.287], [5.146, 1.948, 9.324], [7.076, 3.308, 3.237], [1.471, 4.502, 1.587], [1.482, 10.371, 2.132], [2.973, 8.284, 9.29], [6.805, 11.135, 3.161], [4.392, 0.263, 2.18], [4.405, 2.744, 3.282], [5.522, 5.88, 2.041], [3.418, 1.544, 7.488], [7.869, 4.974, 1.483], [4.749, 9.328, 0.287], [8.196, 6.589, 6.471], [9.553, 7.471, 1.618], [9.48, 0.399, 3.341], [10.171, 4.991, 0.036], [11.188, 6.268, 2.953], [8.657, 5.883, 3.715], [0.534, 3.085, 10.543], [1.612, 10.748, 6.955], [0.639, 1.916, 6.718], [0.659, 8.448, 8.106], [6.009, 9.697, 5.296], [3.104, 4.308, 6.949], [5.637, 4.546, 4.736], [4.736, 8.751, 2.946], [5.401, 4.712, 8.829], [7.554, 1.803, 5.205], [5.99, 2.228, 0.817], [9.671, 1.744, 11.35], [2.683, 0.073, 9.922], [11.01, 9.148, 3.408], [6.142, 6.826, 4.358], [6.937, 8.679, 9.188], [2.915, 7.612, 1.368], [10.511, 7.271, 5.438], [6.726, 7.822, 0.564], [2.555, 1.965, 0.616], [10.123, 2.979, 8.661], [10.381, 3.832, 2.687], [0.17, 1.335, 1.915], [5.652, 2.931, 6.671], [0.394, 0.3, 4.589], [2.406, 5.877, 4.049], [10.322, 10.037, 6.551], [3.24, 10.425, 4.414], [10.458, 10.414, 0.943], [5.57, 10.67, 9.557], [6.804, 0.025, 7.4], [2.869, 3.469, 9.476], [1.867, 5.657, 10.496], [5.559, 7.803, 6.939]], "Ta": [[4.337, 3.378, 8.153], [10.475, 8.641, 0.392], [4.309, 2.036, 1.576], [5.078, 10.595, 3.762], [9.91, 7.716, 3.744], [6.468, 9.414, 10.895], [2.578, 7.31, 10.855], [11.207, 0.136, 7.212], [5.926, 2.557, 4.758], [2.286, 9.052, 7.57], [9.787, 3.328, 10.446], [6.814, 5.21, 3.286], [9.708, 5.308, 1.831], [4.086, 0.393, 8.862], [11.355, 11.212, 2.822], [4.933, 7.681, 1.344], [9.803, 5.471, 6.148], [2.197, 3.799, 11.38], [6.971, 7.852, 5.683], [6.105, 9.775, 7.77], [1.078, 4.723, 3.467]]}}, "structure_relaxed_by_dft": {"cubic_cell_side_angstrom": 11.398, "positions_angstrom": {"La": [[10.344, 2.396, 4.709], [4.059, 6.042, 5.751], [2.144, 8.617, 3.442], [6.053, 4.623, 11.084], [2.543, 1.132, 5.254], [7.97, 1.013, 1.563], [8.241, 10.908, 5.219], [0.898, 3.786, 8.023], [9.767, 8.252, 7.978], [0.653, 0.615, 11.148], [7.825, 2.299, 7.698]], "O": [[4.373, 6.663, 11.041], [11.041, 11.394, 9.007], [9.556, 1.069, 6.609], [7.942, 3.572, 10.05], [10.555, 5.654, 7.813], [4.123, 10.169, 7.56], [0.77, 8.175, 11.31], [4.983, 0.84, 4.87], [8.879, 3.845, 6.159], [11.26, 4.692, 5.188], [2.651, 7.976, 6.044], [1.453, 3.014, 4.074], [7.839, 9.151, 6.87], [7.606, 10.618, 0.167], [3.997, 3.932, 0.562], [8.283, 8.557, 4.244], [9.484, 8.565, 10.298], [5.136, 1.92, 9.312], [7.053, 3.27, 3.215], [1.473, 4.517, 1.586], [1.469, 10.358, 2.102], [2.958, 8.273, 9.255], [6.795, 11.092, 3.151], [4.369, 0.245, 2.179], [4.375, 2.715, 3.284], [5.51, 5.868, 2.016], [3.414, 1.521, 7.461], [7.859, 4.934, 1.477], [4.788, 9.325, 0.292], [8.177, 6.588, 6.468], [9.526, 7.45, 1.628], [9.455, 0.435, 3.343], [10.153, 4.998, 0.014], [11.179, 6.272, 2.963], [8.641, 5.877, 3.694], [0.517, 3.072, 10.519], [1.613, 10.719, 6.939], [0.64, 1.919, 6.722], [0.65, 8.38, 8.036], [5.982, 9.677, 5.317], [3.097, 4.291, 6.929], [5.636, 4.523, 4.717], [4.735, 8.727, 2.952], [5.395, 4.686, 8.803], [7.558, 1.796, 5.197], [5.974, 2.211, 0.816], [9.645, 1.738, 11.331], [2.66, 0.055, 9.904], [10.976, 9.144, 3.41], [6.132, 6.795, 4.33], [6.964, 8.652, 9.122], [2.906, 7.622, 1.358], [10.488, 7.258, 5.452], [6.732, 7.771, 0.539], [2.531, 1.962, 0.614], [10.094, 2.952, 8.623], [10.378, 3.847, 2.692], [0.173, 1.365, 1.933], [5.635, 2.917, 6.653], [0.387, 0.304, 4.609], [2.416, 5.88, 4.029], [10.305, 10.004, 6.532], [3.214, 10.398, 4.397], [10.405, 10.423, 0.973], [5.547, 10.595, 9.525], [6.783, 0.041, 7.393], [2.853, 3.449, 9.453], [1.839, 5.639, 10.453], [5.541, 7.762, 6.909]], "Ta": [[4.325, 3.348, 8.138], [10.431, 8.648, 0.417], [4.28, 2.026, 1.564], [5.056, 10.564, 3.745], [9.891, 7.693, 3.751], [6.512, 9.369, 10.848], [2.546, 7.301, 10.821], [11.183, 0.137, 7.198], [5.921, 2.539, 4.742], [2.28, 9.018, 7.528], [9.777, 3.319, 10.414], [6.799, 5.194, 3.258], [9.696, 5.318, 1.81], [4.073, 0.364, 8.841], [11.323, 11.201, 2.831], [4.921, 7.672, 1.324], [9.783, 5.467, 6.166], [2.182, 3.803, 11.344], [6.961, 7.84, 5.643], [6.092, 9.742, 7.722], [1.076, 4.717, 3.463]]}}, "run_times": ["melt and quench on the learned potential PET-MAD-S 1.6 (with VASP's single points, to correct its pressure), 6 runs (101 to 102 atoms): 5,634 to 8,722 s each on 4 vCPUs (AMD EPYC, Intel Xeon).", "r²SCAN+rVV10 relaxation in VASP, 6 runs (101 to 102 atoms): 868 to 3,429 s each on 16 vCPUs (AMD EPYC, Intel Xeon).", "r²SCAN response to a field in VASP, 4 runs (101 to 102 atoms): 1,602 to 4,340 s each on 16 vCPUs (AMD EPYC, Intel Xeon).", "r²SCAN+rVV10 force constants in VASP, 4 runs (101 to 102 atoms): 733 to 1,393 s each on 16 vCPUs (AMD EPYC, Intel Xeon).", "r²SCAN+rVV10 elastic constants in VASP, 6 runs (101 to 102 atoms): 1,187 to 3,000 s each on 16 vCPUs (AMD EPYC, Intel Xeon).", "HSE06 levels in VASP, 4 runs (101 to 102 atoms): 436 to 730 s each on 16 vCPUs (AMD EPYC).", "r²SCAN optical spectrum in VASP, 4 runs (101 to 102 atoms): 725 to 1,648 s each on 16 vCPUs (AMD EPYC)."]}